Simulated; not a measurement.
{"material": "amorphous As₄₆Ge₂₁Se₃₃", "nominal_atomic_percent": {"As": 46.0, "Ge": 21.0, "Se": 33.0}, "how_its_cells_were_made": "A learned potential (a NEP) cooled 6 melts of about 100 atoms (starting temperature 1200 K) at 0.7 K/ps, under 0.3 GPa, and another, PET-MAD, annealed them. VASP, in r²SCAN+rVV10 without spin, then relaxed each glass's atoms and volume at 0 K. The melts were cooled under a load, which was chosen to bring six trial glasses near their measured densities. So fast a quench leaves more disorder than a real glass has, and the composition may really crystallise or unmix.", "cell": "Number 6 of 6. One cell's values scatter about the glass's.", "atoms_in_the_cell": {"As": 46, "Ge": 21, "Se": 33}, "structure": {"method": "A learned potential's quench, last relaxed in r²SCAN+rVV10 by our DFT code.", "cubic_cell_side_angstrom": 14.0, "positions_angstrom": {"As": [[3.14, 6.31, 6.21], [2.7, 1.36, 5.06], [7.33, 6.5, 9.93], [8.11, 1.23, 2.75], [5.63, 7.32, 4.0], [13.98, 2.27, 8.12], [12.56, 4.19, 7.45], [4.98, 4.15, 8.49], [1.62, 8.24, 5.54], [1.9, 7.43, 3.22], [7.17, 6.26, 13.35], [10.56, 10.34, 8.28], [3.66, 5.78, 3.78], [9.58, 11.55, 6.33], [4.08, 11.35, 13.94], [1.01, 12.0, 6.62], [3.82, 1.94, 8.9], [8.86, 8.57, 7.9], [6.22, 11.7, 12.77], [13.32, 13.82, 6.58], [5.25, 7.75, 6.38], [2.15, 11.34, 2.84], [7.72, 9.86, 6.1], [3.3, 8.28, 11.25], [7.37, 2.97, 10.98], [3.38, 10.54, 8.22], [12.82, 11.7, 1.54], [9.66, 5.7, 10.59], [6.96, 11.75, 8.83], [0.59, 3.49, 10.25], [10.28, 7.3, 6.26], [5.47, 9.88, 9.45], [2.36, 2.83, 7.07], [8.97, 8.41, 4.45], [9.17, 4.91, 12.86], [4.92, 2.47, 4.77], [6.85, 8.06, 11.76], [10.67, 10.24, 4.42], [5.2, 12.09, 10.54], [0.29, 10.9, 4.49], [13.56, 6.32, 2.79], [7.98, 0.76, 7.46], [0.74, 9.34, 13.76], [5.68, 4.8, 10.8], [2.41, 8.36, 8.94], [4.18, 11.28, 4.16]], "Ge": [[12.36, 4.39, 4.91], [13.89, 12.7, 12.27], [12.4, 0.95, 9.69], [7.13, 2.93, 8.47], [1.21, 7.35, 12.26], [8.96, 9.22, 11.64], [3.7, 9.58, 5.93], [8.98, 11.12, 10.05], [5.8, 2.09, 2.47], [0.88, 2.6, 3.71], [10.46, 3.08, 7.73], [2.5, 10.34, 12.34], [10.48, 11.87, 13.1], [7.76, 5.18, 2.37], [13.69, 6.6, 10.26], [0.49, 4.83, 0.96], [6.23, 0.11, 13.49], [3.03, 12.92, 5.59], [6.28, 0.53, 5.67], [10.93, 5.54, 0.5], [2.36, 9.21, 1.59]], "Se": [[7.05, 5.45, 4.62], [4.83, 13.26, 7.09], [13.02, 12.81, 3.7], [12.92, 0.81, 12.0], [7.89, 7.33, 1.38], [9.33, 9.96, 13.87], [10.94, 13.11, 1.05], [1.77, 12.18, 10.95], [12.63, 4.06, 13.71], [5.95, 4.09, 1.19], [9.34, 13.08, 11.42], [10.31, 2.08, 9.88], [2.43, 2.13, 10.84], [12.36, 10.9, 12.0], [1.75, 2.86, 1.57], [9.86, 1.42, 6.13], [2.28, 5.67, 13.65], [7.28, 13.23, 3.88], [12.62, 2.06, 3.93], [12.14, 8.76, 5.63], [1.73, 5.37, 9.38], [4.55, 0.54, 1.17], [12.08, 7.54, 1.24], [8.32, 0.81, 0.4], [9.92, 4.23, 2.33], [0.62, 12.97, 0.52], [8.62, 4.58, 7.59], [4.67, 9.24, 0.98], [0.09, 8.77, 9.14], [10.74, 7.81, 10.9], [12.37, 12.86, 8.52], [5.82, 1.18, 11.37], [0.87, 4.63, 4.92]]}}, "density": {"method": "The volume that VASP's r²SCAN+rVV10 gave after the learned potential's quench.", "known_error": "It was about 4% under the measured density in 32 chalcogenide glasses and films.", "g_per_cm3": 4.59}, "thermal_conductivity": {"method": "Calculated by the harmonic theory of Allen and Feldman, in r²SCAN+rVV10 without spin, by our plane-wave PAW DFT code. That relaxed the cell's atoms again at its volume, to 0.003 eV/Å, and found its force constants by perturbation theory, at 300 eV and Γ. They were interpolated to 4×4×4 wavevectors, with the long-ranged forces of the Born charges. A mode's diffusivity sums its couplings to the others by the heat flux, and we gave that sum's delta function a Gaussian's standard deviation of 0.45 meV, which is four spacings of the lower half of the modes. The modes have Bose–Einstein statistics, and the structure is frozen at every temperature. Anharmonicity, the long free paths of sound waves, any electrons' heat and a film's interfaces are left out.", "known_error": "It usually reads low, and it failed its check on changes. For about 35 chalcogenide glasses and films at room temperature, it gave a median of about 0.75 of the measured value, and 0.6 to 1.15 for eight in ten. Most bulk selenides read about 0.7, as did Ge₂Sb₂Te₅, the best-measured film, while one laboratory's films and two Te-rich glasses mostly read high. It followed the changes among bulk Ge–Ga–Se glasses, but among like tellurides it did worse than assuming none. Other temperatures are unchecked, and many such glasses soften or crystallise below 600 K.", "at_300_k_w_per_m_k": 0.164, "along_x_y_and_z_at_300_k_w_per_m_k": [0.165, 0.151, 0.175], "by_temperature_w_per_m_k": {"100 K": 0.145, "150 K": 0.156, "200 K": 0.16, "250 K": 0.163, "300 K": 0.164, "400 K": 0.165, "500 K": 0.166, "600 K": 0.166}}, "dielectric_response": {"method": "Perturbation theory in r²SCAN+rVV10 by our DFT code, on one shifted k-point, with the ions' part from the harmonic modes at Γ. One soft mode can dominate that part in a cell.", "known_error": "These weren't checked against measurements, and defect levels in a quenched cell's gap can inflate them. In 99 chalcogenide cells the electronic constant was a median 6% above that of a method in VASP, and the static one 9%. In this cell, the program warned that the k-points may be too few for this response.", "electronic_dielectric_constant": 11.1, "static_dielectric_constant": 14.0, "mean_born_charges_e": {"As": 0.16, "Ge": 1.99, "Se": -1.49}}, "run_times": ["r²SCAN+rVV10 relaxation, perturbation theory with a field and Allen–Feldman sums in our DFT code (100 atoms): 1,103 s on 16 vCPUs (AMD EPYC)."]}